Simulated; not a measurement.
{"material": "amorphous Ti₅₇Ga₃₇Ta₆ oxide", "family": "optical oxide films and glasses", "design": {"base": "Ti", "second": "Ga", "second_percent": 37, "third": "Ta", "third_percent": 6, "fourth": null, "fourth_percent": 0}, "nominal_atomic_percent": {"Ga": 13.01, "O": 64.85, "Ta": 2.11, "Ti": 20.04}, "method": "One cell of this glass, which learned potentials quenched from the melt and DFT then relaxed. One cell's values scatter about the glass's. Springs kept the hot anions from pairing. So fast a quench leaves more disorder than a real glass has, and the composition may really crystallise or unmix. VASP then calculated the cells in r²SCAN+rVV10 at one k-point, without spin. A cell counts as relaxed if no force is over 0.15 eV/Å. A learned potential proposes how the ions follow a strain or a field, and directions in which it slides are pinned. That can leave one cell's modulus a fifth too high. The moduli are Voigt's averages, an upper bound. Neighbours are counted within 1.32 times the cation's usual distance to its three nearest anions, and their means are over the cations. The mean bond length averages each kind of bond's median. The formation energy is from the elements' crystals and molecules, whose runs had their own cutoff and k-meshes, with no correction. The electrons' responses are plain r²SCAN's. The spectrum is of independent electrons on a finer mesh, with the empty bands raised by HSE06's shift. Tauc's line is fitted where α is 30,000 to 200,000 per cm, and no gap is given where it ends well below the cells' lowest transitions. The index is at 633 nm, from ε∞ in a finite field, with that spectrum's dispersion.", "check_against_measurements": {"summary": "Against measurements on dense films and bulk glasses of oxides and oxynitrides, this method's mean error, and its root-mean-square error in a change, were: density 1% low and 5% (45 cases); Young's modulus 18% low and 21% (29 cases); index 1% high and 3% (34 cases); dielectric constant κ 3% low and 37% (76 cases); Tauc gap 13% low and 23% (31 cases, and 1 with no value). Over amorphous materials of all sorts, they were 1% high and 2% for 50 bond lengths, and 1% high and 13% for 53 coordination numbers. No formation energy or thermal conductivity was compared.", "properties": {"density": {"bar": "met", "least_change_taken_as_resolved": "12%"}, "Young's modulus": {"bar": "missed, with an error in a change of 21% (23% among films), against a bar of 11% and 64% for predicting no change", "least_change_taken_as_resolved": "26%"}, "refractive index": {"bar": "missed, with an error in a change of 4.1% among films, against a bar of 3.5% and 19% for predicting no change", "least_change_taken_as_resolved": "7%"}, "dielectric constant κ": {"bar": "missed, with an error in a change of 37% (45% among films), against a bar of 15% and 90% for predicting no change", "least_change_taken_as_resolved": "57%"}, "Tauc gap": {"bar": "missed, with an error in a change of 23%, against a bar of 9% and 39% for predicting no change", "least_change_taken_as_resolved": "26%"}, "mean bond length": {"bar": "missed, with an error in a change of 2.7% among films, against a bar of 2% and 22% for predicting no change", "least_change_taken_as_resolved": "4%"}, "mean coordination number": {"bar": "missed, with an error in a change of 13% (15% among films), against a bar of 10% and 69% for predicting no change", "least_change_taken_as_resolved": "17%"}}}, "atoms_in_the_cell": {"Ga": 14, "O": 66, "Ta": 2, "Ti": 20}, "density_g_per_cm3": 4.67, "youngs_modulus_gpa": 92.742, "mean_coordination": 5.278, "mean_bond_length_angstrom": 1.929, "formation_energy_ev_per_atom": -2.804, "static_dielectric_constant": 20.487, "refractive_index": 2.19, "tauc_gap_ev": 4.27, "bulk_modulus_gpa": 68.418, "shear_modulus_gpa": 36.395, "electronic_dielectric_constant": 4.568, "hse06_gap_between_levels_at_gamma_ev": 4.325, "failures": [], "structure_from_the_learned_potential": {"cubic_cell_side_angstrom": 10.642, "positions_angstrom": {"Ga": [[9.128, 9.893, 4.448], [2.544, 3.431, 3.739], [3.475, 8.617, 9.644], [2.914, 0.39, 3.357], [5.845, 2.331, 7.843], [2.651, 6.606, 4.821], [6.012, 9.765, 7.673], [5.089, 5.478, 7.265], [8.221, 1.584, 3.32], [3.132, 9.457, 6.448], [4.52, 7.015, 1.919], [5.764, 0.132, 4.855], [7.901, 7.254, 7.521], [1.206, 10.307, 9.135]], "O": [[0.364, 10.447, 1.808], [6.232, 6.363, 2.589], [1.911, 7.093, 1.733], [6.609, 2.547, 3.393], [8.447, 0.708, 1.733], [8.28, 5.139, 0.918], [9.249, 8.818, 2.97], [7.834, 9.8, 10.165], [5.711, 0.614, 0.97], [10.059, 0.228, 9.894], [5.978, 1.661, 5.879], [0.487, 5.719, 10.287], [6.253, 5.827, 10.168], [9.315, 7.023, 6.349], [4.995, 9.628, 6.15], [9.249, 1.436, 7.931], [2.275, 7.845, 6.207], [8.86, 3.225, 10.113], [7.784, 9.181, 7.434], [1.585, 1.562, 9.348], [4.512, 8.414, 0.729], [2.539, 9.342, 2.858], [1.084, 1.809, 6.63], [0.173, 5.082, 2.147], [4.33, 3.347, 3.23], [6.277, 3.524, 9.27], [10.362, 8.338, 0.459], [5.28, 9.067, 9.19], [8.705, 5.992, 3.403], [6.723, 0.727, 8.324], [1.631, 1.795, 3.792], [2.819, 9.809, 8.198], [2.375, 7.188, 9.368], [4.103, 7.21, 3.709], [2.181, 9.624, 10.608], [0.06, 3.763, 8.255], [0.521, 6.327, 7.751], [1.843, 5.05, 4.211], [5.727, 3.861, 6.713], [6.964, 7.91, 4.527], [0.131, 8.89, 8.264], [3.11, 1.261, 1.63], [6.4, 4.799, 4.436], [2.407, 4.216, 10.094], [10.053, 4.482, 5.401], [3.856, 5.581, 1.01], [4.274, 2.807, 0.23], [3.513, 2.877, 5.433], [6.095, 3.82, 1.353], [8.817, 3.338, 2.666], [8.25, 4.984, 7.896], [4.136, 5.461, 8.788], [7.456, 10.614, 4.271], [4.211, 5.905, 5.694], [0.319, 2.669, 0.513], [4.029, 2.021, 8.028], [9.707, 1.079, 4.367], [6.98, 8.677, 1.708], [6.278, 6.812, 6.801], [2.176, 3.713, 1.86], [8.725, 7.087, 9.204], [0.563, 7.111, 4.626], [2.4, 4.464, 7.259], [2.435, 10.586, 5.23], [4.719, 0.688, 3.494], [10.491, 9.647, 5.679]], "Ta": [[2.313, 2.435, 0.393], [6.118, 9.583, 0.379]], "Ti": [[10.261, 2.313, 9.272], [1.456, 8.939, 1.535], [0.271, 7.951, 6.429], [10.481, 5.576, 3.989], [8.542, 10.57, 8.574], [7.624, 4.719, 9.682], [10.444, 7.373, 9.575], [2.711, 2.7, 7.068], [9.918, 4.99, 7.134], [7.18, 4.514, 2.618], [1.779, 5.448, 1.062], [5.066, 2.194, 1.922], [0.763, 0.883, 5.19], [2.046, 5.48, 8.753], [5.395, 3.153, 4.944], [4.841, 4.636, 10.347], [7.837, 7.587, 3.002], [9.447, 10.092, 1.036], [5.694, 6.529, 4.656], [9.657, 3.939, 1.181]]}}, "structure_relaxed_by_dft": {"cubic_cell_side_angstrom": 10.602, "positions_angstrom": {"Ga": [[9.107, 9.844, 4.442], [2.534, 3.431, 3.713], [3.419, 8.491, 9.665], [2.911, 0.409, 3.37], [5.851, 2.326, 7.817], [2.628, 6.63, 4.756], [5.987, 9.726, 7.667], [4.98, 5.458, 7.24], [8.224, 1.594, 3.266], [3.135, 9.416, 6.448], [4.523, 6.996, 1.931], [5.774, 0.127, 4.839], [7.858, 7.22, 7.446], [1.198, 10.244, 9.132]], "O": [[0.334, 10.433, 1.791], [6.22, 6.355, 2.584], [1.884, 7.066, 1.817], [6.607, 2.555, 3.353], [8.376, 0.716, 1.667], [8.238, 5.169, 0.908], [9.245, 8.769, 2.958], [7.82, 9.72, 10.087], [5.69, 0.635, 0.931], [10.022, 0.233, 9.839], [6.014, 1.659, 5.865], [0.316, 5.596, 10.345], [6.231, 5.869, 10.125], [9.294, 6.946, 6.3], [4.989, 9.579, 6.129], [9.211, 1.463, 7.883], [2.266, 7.802, 6.218], [8.848, 3.296, 10.01], [7.765, 9.138, 7.379], [1.6, 1.543, 9.29], [4.485, 8.393, 0.744], [2.482, 9.318, 2.907], [1.059, 1.83, 6.626], [0.18, 5.089, 2.183], [4.324, 3.356, 3.207], [6.247, 3.576, 9.222], [10.282, 8.283, 0.47], [5.251, 8.983, 9.162], [8.661, 5.945, 3.407], [6.722, 0.72, 8.323], [1.611, 1.799, 3.786], [2.796, 9.678, 8.216], [2.193, 7.071, 9.558], [4.113, 7.26, 3.711], [2.149, 9.567, 0.021], [0.18, 3.813, 8.222], [0.53, 6.289, 7.724], [1.832, 5.031, 4.234], [5.641, 3.849, 6.695], [6.989, 7.887, 4.528], [0.109, 8.814, 8.265], [3.106, 1.266, 1.635], [6.372, 4.78, 4.418], [2.361, 4.195, 10.033], [10.012, 4.41, 5.365], [3.833, 5.578, 1.01], [4.241, 2.834, 0.215], [3.513, 2.811, 5.401], [6.071, 3.838, 1.327], [8.811, 3.343, 2.592], [8.194, 4.887, 7.778], [4.078, 5.587, 8.8], [7.451, 10.579, 4.211], [4.179, 5.889, 5.633], [0.304, 2.663, 0.47], [4.043, 1.901, 7.982], [9.692, 1.076, 4.329], [6.969, 8.66, 1.698], [6.224, 6.768, 6.753], [2.161, 3.732, 1.836], [8.676, 6.935, 9.137], [0.582, 7.109, 4.605], [2.542, 4.423, 7.231], [2.432, 10.573, 5.258], [4.717, 0.717, 3.494], [10.453, 9.615, 5.708]], "Ta": [[2.3, 2.418, 0.384], [6.097, 9.549, 0.36]], "Ti": [[10.247, 2.344, 9.185], [1.406, 8.902, 1.586], [0.287, 7.906, 6.432], [10.447, 5.553, 3.986], [8.533, 10.522, 8.518], [7.625, 4.782, 9.612], [10.402, 7.274, 9.583], [2.736, 2.63, 7.036], [9.859, 4.969, 7.072], [7.181, 4.492, 2.605], [1.772, 5.466, 1.035], [5.062, 2.199, 1.889], [0.754, 0.89, 5.193], [2.008, 5.386, 8.679], [5.387, 3.134, 4.913], [4.852, 4.666, 10.309], [7.827, 7.548, 2.985], [9.387, 10.055, 1.005], [5.691, 6.518, 4.659], [9.663, 4.013, 1.106]]}}, "run_times": ["melt and quench on the learned potential PET-MAD-S 1.6 (with VASP's single points, to correct its pressure), 6 runs (97 to 103 atoms): 3,439 to 9,560 s each on 4 vCPUs (AMD EPYC, Intel Xeon).", "r²SCAN+rVV10 relaxation in VASP, 6 runs (97 to 103 atoms): 1,002 to 18,035 s each on 16 vCPUs (AMD EPYC, Intel Xeon).", "r²SCAN response to a field in VASP, 4 runs (97 to 102 atoms): 1,404 to 2,328 s each on 16 vCPUs (AMD EPYC, Intel Xeon).", "r²SCAN+rVV10 force constants in VASP, 4 runs (97 to 102 atoms): 1,462 to 3,755 s each on 16 vCPUs (AMD EPYC, Intel Xeon).", "r²SCAN+rVV10 elastic constants in VASP, 6 runs (97 to 103 atoms): 2,447 to 6,187 s each on 16 vCPUs (AMD EPYC, Intel Xeon).", "HSE06 levels in VASP, 4 runs (97 to 102 atoms): 280 to 345 s each on 16 vCPUs (AMD EPYC).", "r²SCAN optical spectrum in VASP, 4 runs (97 to 102 atoms): 770 to 985 s each on 16 vCPUs (AMD EPYC)."]}